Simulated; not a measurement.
{"formula": "Hf2TiAl", "space_group": "Pmma", "property": "plasma frequency and Fermi velocity", "method": {"name": "r²SCAN", "program": "The DFT code and BoltzTraP2 26.3.1", "known_error": "In our tests on 28 metals, its plasma frequencies missed the measured ones by 13% in the median and were mostly too high, most of all in the magnets Fe and FeSn, at 1.7 and 2.6 times the measured."}, "notes": ["BoltzTraP2 interpolated the bands from 583 irreducible k-points. The sums over the Fermi surface are at 300 K, without spin–orbit coupling. The plasma frequency is Drude's, unscreened. All electrons are taken to have one mean free path λ, which isn't calculated. Correlations that make electrons heavier are left out."], "structure": {"cell": {"a": 4.476, "b": 3.11, "c": 11.126}, "sites": [["Hf", "2e", 0.25, 0, 0.166], ["Hf", "2f", 0.25, 0.5, 0.6724], ["Ti", "2e", 0.25, 0, 0.4274], ["Al", "2f", 0.25, 0.5, 0.9357]], "relaxed_in": "r²SCAN", "starting_structure": "a calculated one from the Alexandria database"}, "values": {"plasma_frequency_eV": 3.0, "rms_fermi_velocity_1e5_m_per_s": 3.51, "resistivity_times_mean_free_path_1e-16_ohm_m2": 21.0, "lowest_plasma_frequency_eV": 1.98, "highest_plasma_frequency_eV": 4.29, "resistivity_times_mean_free_path_along_best_axis_1e-16_ohm_m2": 11.8, "resistivity_times_mean_free_path_along_worst_axis_1e-16_ohm_m2": 39.5}, "ground_state": {"method": "r²SCAN", "program": "dft", "energy_above_hull_meV_per_atom": 76, "magnetic_order": "none"}, "notes_on_the_results": {"notes": ["The plasma frequency is 4.29 eV along b, 2.19 along a and 1.98 along c, with a root mean square of 3.00. On their own k-mesh, these sums have 0.54 states per eV and atom at the Fermi level.", "The resistivity times λ is 11.8 × 10⁻¹⁶ Ω m² along b, 30.9 along a and 39.5 along c, with a harmonic mean of 21.0."]}, "run_times": {"this_property": ["r²SCAN single point with band energies (8 atoms, 294 k-points, bands at 96 k-points): 21 s on 4 vCPUs (Intel Xeon).", "r²SCAN single point with band energies, 4 runs (8 atoms, 294 k-points): from 12 s (bands at 240 k-points) to 31 s (bands at 320 k-points) on 16 vCPUs (Intel Xeon), summing to 78 s.", "BoltzTraP2, band interpolation and Boltzmann transport, 3 runs (8 atoms, 8 bands): from 3 s (96 irreducible k-points) to 5 s (583 irreducible k-points) on 4 vCPUs (AMD EPYC), summing to 11 s.", "Together these used 23 vCPU-minutes."]}}